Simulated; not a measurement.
{"property": "adsorption energy", "adsorbate": "H2Se", "adsorbate_name": "hydrogen selenide", "adsorbate_formula": "H2Se", "surface": "bare NiSi(010), in the setting Pnma, whose b is the shortest axis", "series": ["Adsorption of the hydrides of Ge, As, Se and Br on bare NiSi(010), in the setting Pnma, whose b is the shortest axis, changing the element", "Adsorption of the hydrides of group 16 on bare NiSi(010), in the setting Pnma, whose b is the shortest axis, changing the element", "Adsorption of H2Se on bare silicides and aluminides, changing the compound"], "definition": "The energy of the slab with one adsorbate, less those of the relaxed clean slab and the free adsorbate, so that a negative one means binding. It has no zero-point, thermal or spin–orbit term.", "method": "Plane-wave PAW DFT, with a dipole correction and Gaussian smearing of 0.2 eV, extrapolated to none. r²SCAN+rVV10 relaxed the slabs at a cutoff of 570 eV with a shifted 2×2 mesh, and their energies are single points with a shifted 3×3 mesh. rev-vdW-DF2, vdW-DF2 and RPBE each relaxed the lowest structure and its references again, with no search of its own (so a looser form may be lower in it) and with the slab scaled to its own lattice, at 510 eV (570 for vdW-DF2). The free adsorbate is in a box, at Γ with 0.01 eV of smearing. The DFT code's cutoffs are the middle of a smooth edge, and its single points have its search for lower electronic states. The slab's runs have no spin.", "slab": "The slab was cut from the bulk crystal, with 5 atomic layers. The lowest 2 are held at the bulk's places. Its cell has 40 Ni and 40 Si, and one adsorbate on one side, which is 0.89 per nm².", "search": "The learned potential PET-MAD with D3 and another learned potential proposed poses from 208 starts and 24 further moves. DFT took a few steps in 13 trials, and went on to relax 6. The search was for the whole molecule, and didn't look for its reactions, whose products may lie much lower. Starts were put in contact, so a barrier may lie between the gas and a structure here.", "known_errors": "This sort of face wasn't checked against measurements. On others r²SCAN+rVV10 mostly bound small adsorbates too strongly, with mean errors of 23% for atoms, radicals and CO on bare metals, 31% for other molecules there and 41% on bare conducting compounds. Against the RPA on its own structures, on Cu, Ru, Mo and TiN, r²SCAN+rVV10 bound molecules more strongly by 0.42 eV on average (44%, in 38 cases), and atoms and radicals by 0.45 eV (12%, in 17). rev-vdW-DF2 did so by 21% and 13%. In 70 random cases, two searches that were at least as thorough as this one differed by over 0.05 eV in five (by up to 1.2 eV, or about 50%), and in a sixth only one of them found a minimum with the molecule whole. So a lower structure is missed in a few per cent or more. In 25 cases, 1.3 to 2 times the area moved the energy by 0.02 eV on average (1%), and 0.19 at most. On ten metallic faces two more held layers moved CO's and O's energies by 0.06 eV on average (2%), and by 0.13 at most.", "notes": ["This five-layer slab takes a (1×2) distortion of up to 0.5 Å, which is calculated and not a measured one, and an adsorbate can change it.", "The energies here count from a higher, metastable form."], "adsorption_energy_eV": {"r²SCAN+rVV10": -0.86, "rev-vdW-DF2": null, "vdW-DF2": -0.36, "RPBE": -0.31}, "why_null": {"rev-vdW-DF2": "It didn't keep this form in that functional. It is split into HSe (bonded to the surface's Ni and Si) and H (bonded to the surface's Si). Within the adsorbate 1 Se–H bond opened. Within the slab 4 Ni–Si bonds formed."}, "agreement": "The 3 functionals agree on the sign. They span 0.55 eV, or 64% of r²SCAN+rVV10's value.", "lower_product_from_another_start": {"about": "So in r²SCAN+rVV10 the whole adsorbate is at best metastable. The barrier to this wasn't calculated and may be high, and other products may lie lower.", "binding": "It is split into Se (bonded to the surface's Ni and Si) and 2 × H (bonded to the surface's Si). Within the adsorbate 2 Se–H bonds opened.", "energy_from_the_same_zero_eV": {"r²SCAN+rVV10": -3.25, "rev-vdW-DF2": null, "vdW-DF2": -2.17, "RPBE": -2.29}, "why_null": {"rev-vdW-DF2": "In that functional the slab distorted far from the adsorbate, so its energy isn't that of binding alone."}}, "log10_of_the_desorption_rate_per_s": {"about": "Only an estimate, which takes the binding energy for the barrier. Its prefactor of 1e15 per second is assumed, and could be off by two or three powers of ten. Each 0.1 eV of error in the energy is about another, and r²SCAN+rVV10 mostly binds too strongly, so the true rate is probably higher, and may lie outside the range. A reaction may come first.", "150 °C": {"r²SCAN+rVV10": 5, "range_over_the_functionals": [5, 11]}, "300 °C": {"r²SCAN+rVV10": 7, "range_over_the_functionals": [7, 12]}}, "in_r²SCAN+rVV10": {"geometry": {"about": "A bond here is a distance within 0.4 Å of the sum of two covalent radii, or 0.3 Å with H.", "binding": "Its Se is bonded to 1 Ni of the surface.", "bonds_to_the_surface": {"adsorbate Se (which had bonds to 2 H) to surface Ni": {"ang": [2.42], "bond_index_ICOBI": [0.28]}}, "height_of_its_lowest_Se_over_the_outermost_Ni_and_Si_ang": 2.44, "its_most_changed_bonds_free_and_adsorbed_ang": {"Se–H": [[1.463, 1.484], [1.463, 1.48]]}, "angles_free_and_adsorbed_deg": {"at its bonded Se": [[90.7], [90.5]]}, "largest_move_in_the_slab_but_for_H_ang": {"Ni": 0.23}, "shortest_distance_to_its_periodic_images_ang": 8.65}, "parts_of_the_energy_eV": {"straining_the_slab": 0.11, "straining_the_adsorbate": 0.01, "joining_the_two_in_those_shapes": -0.98}, "rVV10's_term_within_the_whole_eV": -0.21, "bader_charges_e": {"net_on_the_adsorbate's_atoms": 0.1, "at_its_closest_bonds_before_and_after": {"adsorbate Se (which had bonds to 2 H)": [0.15, 0.21], "surface Ni": [-0.53, -0.36]}}, "dipole_of_the_free_adsorbate_debye": 0.66, "work_function_clean_and_covered_eV": [4.81, 4.36], "d_band_centre_of_the_clean_site_from_the_fermi_level_eV": {"Ni": -1.97}, "vibrations": {"about": "Harmonic and unscaled. The slab is fixed but for atoms bonded to the adsorbate (unless 6.5 or more times as heavy as their partner), so some modes are partly the slab's. The zero-point change is with all of it fixed. The adsorbed list has only modes with over 12% of their kinetic energy on the adsorbate, so it may lack the Ni–Se stretching against the surface, in which mostly the slab's lighter atom moves. Modes against the surface are rough, and those under 100 cm⁻¹ aren't listed.", "free_per_cm": [2440, 2426, 1061], "adsorbed_per_cm": [2295, 2200, 1011, 507, 474, 164, 156, 108], "change_of_zero_point_energy_on_adsorption_eV": 0.06}, "structure": {"about": "In Å, from the slab's nearest atom, with z along the outward normal.", "cell_ang": [[10.179, 0.0, 0.0], [0.0, 11.095, 0.0], [0.0, 0.0, 24.0]], "adsorbate": ["Se -0.67 -0.70 2.22", "H -1.06 -2.09 1.88", "H 0.57 -1.19 2.86"], "nearest_atoms_of_the_slab": ["Ni 0.00 0.00 0.00", "Si -0.82 -4.20 -0.11", "Si -3.39 -1.48 -0.23", "Si 1.70 -1.45 -0.29", "Ni -2.51 0.70 -0.30", "Si -1.42 -0.89 -1.62", "Ni 0.12 -2.58 -1.61", "Si -0.73 2.23 -0.24", "Ni -2.41 -3.13 -1.58", "Ni 2.60 0.67 -0.31"]}}, "as_the_other_functionals_relaxed_it": {"vdW-DF2": {"lattice_longer_by_percent": 4.0, "bond_from_its_Se_to_Ni_ang": 2.66, "clean_slab's_largest_move_from_r²SCAN+rVV10's_scaled_one_ang": 0.5}, "RPBE": {"lattice_longer_by_percent": 1.8, "bond_from_its_Se_to_Ni_ang": 2.49}}, "orbital_levels_from_the_vacuum_eV": {"about": "An empty level within 1.2 eV of the vacuum is left out.", "r²SCAN+rVV10": {"free_adsorbate": {"highest_filled": -6.19}}}, "runs_below": "They are those on the slab with its adsorbate, and any that ran out of memory. The references' had like inputs, and are left out with their warnings. The first steps were stopped after six on purpose, which the DFT code can call a failure.", "run_times": ["relaxations with a learned potential, and not DFT (83 atoms): 23 s on one shared H100.", "search for poses with the learned potential PET-MAD-S 1.6.0 and D3 (83 atoms): 595 s on 16 vCPUs (Intel Xeon).", "r²SCAN+rVV10 first steps from several poses in the DFT code, 4 runs (83 atoms): 447 to 1,083 s each on 8 vCPUs (Intel Xeon).", "r²SCAN+rVV10 relaxation, 3 runs (83 atoms): 94 to 659 s each on 8 vCPUs (Intel Xeon).", "r²SCAN+rVV10 forces at displaced structures, for vibrations, in the DFT code (83 atoms): 2,285 s on 8 vCPUs (Intel Xeon).", "r²SCAN+rVV10 single point, 4 runs (83 atoms): 282 to 1,479 s each on 8 vCPUs (AMD EPYC, Intel Xeon).", "rev-vdW-DF2 relaxation, 2 runs (83 atoms): 154 to 651 s each on 8 vCPUs (AMD EPYC).", "rev-vdW-DF2 single point, 2 runs (83 atoms): 86 to 267 s each on 8 vCPUs (AMD EPYC, Intel Xeon).", "vdW-DF2 relaxation, 2 runs (83 atoms): 165 to 314 s each on 8 vCPUs (AMD EPYC, Intel Xeon).", "vdW-DF2 single point, 2 runs (83 atoms): 171 to 303 s each on 8 vCPUs (Intel Xeon).", "RPBE relaxation, 2 runs (83 atoms): 91 to 451 s each on 8 vCPUs (AMD EPYC, Intel Xeon).", "RPBE single point, 2 runs (83 atoms): 60 to 219 s each on 8 vCPUs (AMD EPYC, Intel Xeon)."]}